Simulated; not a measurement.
{"formula": "Ba2AuTeSe5", "space_group": "Cmc2_1", "property": "Mössbauer parameters", "of": {"nucleus": "197Au"}, "method": {"name": "r²SCAN+rVV10", "program": "dft", "known_error": "Those of linear gold(I) were 11 to 38% too small, and those of square-planar gold(III) up to 1.9 mm/s off, most of all where the measured one is near zero."}, "notes": ["Spin–orbit coupling is left out, which can move the gradients at and beside Au and Te. In our tests it moved some heavy elements' by next to nothing, and Bi's in Bi₂Se₃ by over half."], "structure": {"cell": {"a": 4.204, "b": 18.989, "c": 12.958}, "sites": [["Ba", "4a", 0, 0.117, 0], ["Ba", "4a", 0, 0.1216, 0.3835], ["Au", "4a", 0, 0.4742, 0.2575], ["Te", "4a", 0, 0.2079, 0.688], ["Se", "4a", 0, 0.0377, 0.6553], ["Se", "4a", 0, 0.2889, 0.0413], ["Se", "4a", 0, 0.2936, 0.3381], ["Se", "4a", 0, 0.3457, 0.6922], ["Se", "4a", 0, 0.4968, 0.9438]], "relaxed_in": "r²SCAN+rVV10", "starting_structure": "a calculated one from the Alexandria database"}, "values": {"sites": {"Au": {"isomer_shift_mm_per_s": null, "quadrupole_splitting_mm_per_s": 2.67, "Vzz_1e21_V_per_m2": 24.1, "asymmetry": 0.52, "Vzz_axis": "at 89° to its shortest bond (to Se)"}}}, "ground_state": {"method": "r²SCAN+rVV10", "program": "dft", "energy_above_hull_meV_per_atom": 73, "magnetic_order": "none"}, "notes_on_the_results": {"notes": ["The parameters are for atoms at rest. Velocities are for the γ ray of 77.3 keV. The splitting has the sign of eQVzz, for the ground level's tabulated quadrupole moment Q of +547 mb (Stone, IAEA, INDC(NDS)-0833, 2021).", "At Au the isomer shift comes out as +1.47 mm/s.", "By Löwdin's projections in the DFT code, Au's d orbitals hold 9.60 electrons, and dxy + dx²−y² − (dxz + dyz)/2 − dz² is −0.20, with z along the axis of Vzz. These counts move charge from anions to cations, so they compare only between sites with like neighbours, and to about 0.03 electron. A positive imbalance makes Vzz more positive, but uneven p orbitals, which aren't counted, often outweigh it.", "The isomer shift is against a source in Pt, from the density at the nucleus by a straight line that is fitted to the measured shifts of 12 sites. It misses those by nearly a fifth of their range, so the shift isn't given as a value."]}, "run_times": {"this_property": ["r²SCAN+rVV10 single point with electric field gradients (18 atoms, 432 k-points): 46 s on 16 vCPUs (Intel Xeon).", "r²SCAN+rVV10 single point with electric field gradients on a coarser k-mesh as a check (18 atoms, 180 k-points): 58 s on 4 vCPUs (Intel Xeon).", "r²SCAN+rVV10 single point (18 atoms, 180 k-points): 70 s on 16 vCPUs (AMD EPYC).", "Together these used 35 vCPU-minutes."]}}